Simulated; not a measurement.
{"formula": "NaMoO2", "space_group": "P2/c", "property": "electric field gradients and quadrupole couplings", "method": {"name": "r²SCAN+U (U = 2.7 eV on Mo)", "program": "dft", "known_error": "In our tests on 74 crystals, none a known magnet or with a U, 83 quadrupole couplings lay typically 10% from the measured ones, but small ones can be far off, and in four salts with nearly degenerate d orbitals Fe's Mössbauer splittings were mostly 1.6 to 3 times too large."}, "notes": ["The gradients are for atoms at rest. Vzz is the tensor's principal value of largest size. A coupling is the size of eQVzz/h, for the isotope's tabulated quadrupole moment Q (Stone, IAEA, INDC(NDS)-0833, 2021).", "The gradients are those of the magnetic state, whose order, uneven filling of the orbitals or slight distortion can give a site a gradient or an asymmetry that the structure's symmetry forbids. Where it makes a site's atoms differ, the largest is given. An NQR line leaves out the hyperfine field of that order, which would split it.", "The remaining notes are on the crystal's structure and ground state.", "The gap in r²SCAN+U may be too narrow, but a U on Mo or W can also open a gap in a crystal that is really a metal.", "r²SCAN+U can choose the wrong magnetic order, or give one to a crystal that really has none."], "caution": "The crystal's structure or ground state is in some doubt; see the notes after the results.", "values": {"sites": {"Na": {"Vzz_1e21_V_per_m2": -0.54, "asymmetry": 0.05, "Vzz_axis": "at 45° to its shortest bond (to O)", "isotope": "23Na", "quadrupole_coupling_size_MHz": 1.35, "highest_NQR_line_MHz": 0.675}, "Mo": {"Vzz_1e21_V_per_m2": 1.44, "asymmetry": 0.74, "isotope": "95Mo", "quadrupole_coupling_size_MHz": 0.764, "highest_NQR_line_MHz": 0.211}, "O": {"Vzz_1e21_V_per_m2": -1.5, "asymmetry": 0.24, "isotope": "17O", "quadrupole_coupling_size_MHz": 0.928, "highest_NQR_line_MHz": 0.275}}}, "structure": {"cell": {"a": 5.692, "b": 3.14, "c": 5.53, "beta": 108.55}, "sites": [["Na", "2e", 0, 0.2461, 0.25], ["Mo", "2f", 0.5, 0.7653, 0.25], ["O", "4g", 0.2873, 0.2643, 0.0104]], "relaxed_in": "r²SCAN+U (U = 2.7 eV on Mo)", "starting_structure": "a calculated one from the Open Quantum Materials Database"}, "ground_state": {"method": "r²SCAN+U", "program": "dft", "energy_above_hull_meV_per_atom": 0, "magnetic_order": "antiferromagnetic"}, "notes_on_the_results": {"notes": ["The remaining notes are on the crystal's structure and ground state.", "The crystal's relaxation began in space group P-1 with 16 atoms in the primitive cell, and ended within 0.03 Å of the higher symmetry of space group P2/c.", "The lowest calculated mixture of competing phases rests on the fitted energy of Mo, with which that metal's compounds are usually off by 0.1 eV for each of its atoms, and seldom by over 0.3. Alloys and other metal-rich compounds of Mo are left out in r²SCAN+U, and one of them might lower the mixture.", "A U works against bonds between atoms of Mo or W, and favours moments in their place. In this crystal, atoms of Mo or W have moments, and their polyhedra share edges or faces. Not all such neighbours really bond. But if these do, their moments, their couplings and the gap may be false, and a form with shorter bonds may be more stable. An oxide may also seem much more stable than it is: of 36 with such moments, the U lowered the energy above the hull in 28, and by over 100 meV per atom in 11."]}, "run_times": {"this_property": ["r²SCAN+U single point with electric field gradients (32 atoms, 144 k-points, spin-polarised): 4.4 min on 16 vCPUs (Intel Xeon)."]}}